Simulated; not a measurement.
{"fragment": "Rh(EtCp)(CO)2", "formula": "RhC9H9O2", "covered_by": "NH*, 9 in the cell, or 5.7 a nm²", "abbreviations": {"EtCp": "ethylcyclopentadienyl, C7H9"}, "face": "Rh(111)", "about": "Part of a network of reactions for the thermal atomic layer deposition of Rh on itself. The slab was cut from the crystal at rev-vdW-DF2's lattice (a = 3.811 Å), and is 6.6 Å thick, with its lowest 50% of atoms held. In rev-vdW-DF2's tests of this slab with Cl, CO and an adatom, a finer k-mesh than the energies' moved an energy of adsorption by up to 0.01 eV (0.6%), a wider cell (where the site was the same) by 0.04 eV (2.1%), and more held layers by 0.06 eV (3.0%), where the percentages are of those energies' mean size. The clean slab has no moment in rev-vdW-DF2, but r²SCAN+rVV10 has a magnetic state that is 3 meV an atom lower, which isn't used.", "method": "Plane-wave PAW DFT in our DFT code. rev-vdW-DF2 made the structures and vibrations, from starts that learned potentials proposed, and r²SCAN+rVV10, optB88-vdW and RPBE are single points on those structures. optB88-vdW is close kin to rev-vdW-DF2, so their agreement shows little. RPBE has no dispersion, so it binds large fragments too weakly, to the slab and to each other. A star marks what is adsorbed. Energies are electronic, with no zero-point energy unless they say so. PET-MAD ran with D3 dispersion. The slab is Rh100, with its lowest 50 atoms held, in a cell of 1.57 nm² by 27.5 Å, with a dipole correction. Its k-mesh is 2×2 shifted for structures and 3×3 for energies, which are extrapolated from a Gaussian smearing of 0.2 eV. Each energy had a search for lower electronic states. rev-vdW-DF2's also tested for a magnet, and the other methods have spin only where it found one. In a bond or a structure the slab's atoms are marked (s) and the layer's (l), and z is from the slab's highest atom under the layer alone. Atoms count as bonded within 1.22 times the sum of their covalent radii plus 0.1 Å, and hollows of different stacking aren't told apart. Wavenumbers are with the slab held still, so by the reduced mass the stretch of a bond to one of its atoms is too low, by up to about half where that atom is much the lighter. The layer is held still too, so the stretch of a heavy atom's bond to one of its light atoms can be several times too low. The layer's copies are spectators, and whatever the equation names is added to them. Every structure has that same count, which stay whole on the slab but are arranged anew, and its energy is taken against the layer alone, as its own search arranged it, which needn't be the lowest way. What is added can squeeze the spectators into the rest of a small cell, which can cost more than on a wide face at this coverage. Only a metal atom that is added, bare or in a complex, may bond to spectators, and not if one of its ligands is their like. Any other bond to one counts as another species, and so as another step. Whether such a layer would form, or last at a process's temperature, isn't tested here.", "the_layer_alone_in_rev-vdW-DF2": {"copies_by_their_bonds": {"N to 3 Rh": 9}}, "known_errors": ["Against 9 binding energies of H, O and small molecules on Ru, Rh and Ir, derived from measurements, the mean absolute error was 0.33 eV (29% of the mean size) in rev-vdW-DF2, 0.49 (43%) in r²SCAN+rVV10, 0.33 (29%) in optB88-vdW and 0.29 (25%) in RPBE. In rev-vdW-DF2, all of them were too strong. RPBE's error is mostly that of NH₃ and two alkanes, which it binds too weakly or not at all. In rev-vdW-DF2, 7 differences between them of over 0.2 eV (0.61 on average) were 25% off, and 100% had the right sign. So rev-vdW-DF2 missed our pass mark (0.2 eV and 25%, with differences under 50% off and 85% right in sign). Trends between faces are barely tested. No measured case had a halogen, a precursor or a large ligand, or was on Mo or a compound.", "In all 26 whole reactions that were checked against tabulated enthalpies (of metal halides, carbonyls and RuO₄), all four methods put the way from the gaseous precursor to the film too far uphill, by a mean 1.6 to 1.9 eV a molecule (47% to 57% of the mean size). Their spread doesn't show this error, and how it's shared among the steps is unknown.", "That check is of clean faces. Among spectators only two values were checked, water's binding among O on Ru and CO's barrier to burning among O on Rh (with 0.44 of a layer, against the measured 0.5), and the mean absolute error was 0.18 eV (20% of the mean size) in rev-vdW-DF2, 0.33 (37%) in r²SCAN+rVV10, 0.18 (21%) in optB88-vdW and 0.27 (30%) in RPBE. These are too few for a pass.", "A lower arrangement may exist. A fragment that is no step's reactant has seldom had such a start.", "Of 161 random states and tops on covered faces, a search twice as long from another seed found one lower by over 0.1 eV for 29 (18%), by 1.12 eV at most, and only a higher one for 25. It found one for 1 of the 2 that had none.", "In 14 random cases with no spin in the narrower cells, VASP's r²SCAN+rVV10 gave the saddles' heights over their two ends within 0.008 eV of this program's on average (1.0% of their mean size), and 0.04 eV at worst."], "search": "The learned potential PET-MAD relaxed 56 starts, and then 32 changes to the lowest. The starts brought the free molecule down onto the layer or into a hole in it, or took its poses from the clean face, so a lower form may lie behind a barrier. Another learned potential relaxed the lowest again. DFT relaxed 4 of the proposed structures.", "reaction": "Rh(EtCp)(CO)2(g) → Rh(EtCp)(CO)2*", "its_energy_eV": {"covered": {"rev-vdW-DF2": -2.46, "r²SCAN+rVV10": -3.0, "optB88-vdW": -2.54, "RPBE": -0.15, "range": "2.85 eV, 140% of their mean size (0.54 eV without RPBE)", "signs": "agree"}, "clean": {"rev-vdW-DF2": -3.37, "r²SCAN+rVV10": -3.89, "optB88-vdW": -3.41, "RPBE": -1.35}}, "rise_from_the_clean_face_eV": {"rev-vdW-DF2": 0.91, "r²SCAN+rVV10": 0.89, "optB88-vdW": 0.88, "RPBE": 1.2, "range": "0.32 eV, 33% of their mean size (0.03 eV without RPBE)", "signs": "agree"}, "entrance": "PET-MAD pressed the molecule through the layer onto the slab and lifted it off in several ways, and DFT relaxed only the highest point of the lowest one or two, with the height of its centre held and springs that keep its bonds from stretching far, which can raise it. A point whose layer then moved by over 0.8 Å is passed over, so the easiest way in may be lower. It lay 2.0 Å from the slab, and at -0.39 eV against the free molecule in rev-vdW-DF2. So no clear barrier over the gas was seen, but the potential may hide one further in. The layer moved by up to 0.5 Å in that relaxation, so a point further in may lie higher.", "in_rev-vdW-DF2": {"bonded": "Rh to 3 Rh; C to 1 Rh (×2)", "bonded_on_the_clean_face": "Rh to 3 Rh; C to 1 Rh (×2)", "bonds_to_the_slab_Å": {"Rh1–Rh(s)": [2.7, 2.75, 2.75], "C18–Rh(s)": [1.94], "C20–Rh(s)": [1.94]}, "own_bonds_Å": {"C2–C6": 1.53, "Rh1–C9": 2.31, "C6–C9": 1.5, "Rh1–C10": 2.33, "C9–C10": 1.44, "Rh1–C12": 2.32, "C10–C12": 1.43, "Rh1–C14": 2.25, "C12–C14": 1.43, "Rh1–C16": 2.27, "C9–C16": 1.43, "C14–C16": 1.43, "Rh1–C18": 2.03, "C18–O19": 1.19, "Rh1–C20": 2.04, "C20–O21": 1.19}, "bader_charge_e": -0.34, "bader_charges_e": {"Rh1": 0.43, "C2": 0.02, "C6": 0.07, "C9": -0.07, "C10": -0.11, "C12": -0.1, "C14": -0.09, "C16": -0.09, "C18": 0.8, "O19": -1.14, "C20": 0.81, "O21": -1.14}, "work_function_eV": {"the_layer_alone": 3.68, "with_it": 3.67}, "wavenumbers_cm-1": "42 54 68 72 79 101 110 125 128 157 230 235 242 257 270 288 330 379 405 416 421 475 479 531 553 580 625 749 764 787 811 821 873 887 973 1015 1032 1043 1050 1057 1193 1221 1248 1297 1333 1355 1360 1393 1419 1434 1443 1457 1719 1743 2900 2913 2965 2981 2997 3111 3125 3132 3145", "to_the_nearest_spectators_Å": ["O19–H(l) 2.19", "H11–H(l) 2.22", "O21–H(l) 2.72"], "structure_Å": "Rh1 0.00 0.00 2.19; C2 0.85 -3.66 3.53; H3 1.58 -4.39 3.91; H4 -0.12 -4.18 3.43; H5 1.17 -3.37 2.52; C6 0.77 -2.45 4.46; H7 0.46 -2.78 5.47; H8 1.76 -1.99 4.58; C9 -0.20 -1.39 4.03; C10 -1.38 -1.58 3.22; H11 -1.65 -2.50 2.71; C12 -2.08 -0.33 3.16; H13 -2.99 -0.13 2.60; C14 -1.33 0.62 3.91; H15 -1.58 1.67 4.05; C16 -0.18 -0.03 4.45; H17 0.59 0.43 5.07; C18 1.96 -0.47 1.99; O19 2.81 -0.53 2.83; C20 0.59 1.94 1.94; O21 0.90 2.75 2.75; Rh(s) -1.03 -0.68 -0.21; Rh(s) 1.64 -0.69 0.09; Rh(s) 0.35 1.66 0.03; H(l) 4.16 -2.09 2.09; H(l) -3.78 -2.25 2.12; H(l) 1.57 5.32 2.17"}, "doubts": ["Some of these results are doubtful; see the notes after them."], "notes_on_the_results": {"doubts": ["On PET-MAD 13 of 112 starts of Rh(EtCp)(CO)2* on the clean face broke up, so it may split as it lands. Its state is only the lowest that stayed whole."]}, "run_times": ["a search for a fragment's layers with the learned potential PET-MAD (162 atoms): 2,649 s on 16 vCPUs (AMD EPYC).", "anneals by molecular dynamics, and relaxations with a learned potential, and not DFT (118 atoms): 111 s on one shared H100.", "relaxations with a learned potential, and not DFT, 2 runs (118 to 139 atoms): 1 to 6 s each on one shared H100.", "rev-vdW-DF2 relaxation of a slab in our DFT code, 8 runs (118 to 139 atoms): 83 to 2,206 s each on 16 vCPUs (AMD EPYC, Intel Xeon).", "rev-vdW-DF2 single point on a slab in our DFT code, with a search for lower electronic states, 6 runs (118 to 139 atoms): 78 to 1,979 s each on 16 vCPUs (AMD EPYC, Intel Xeon).", "a search for a fragment's poses with the learned potential PET-MAD (121 atoms): 2,122 s on 16 vCPUs (AMD EPYC).", "a search for a fragment's poses among spectators with the learned potential PET-MAD (139 atoms): 1,881 s on 16 vCPUs (Intel Xeon).", "r²SCAN+rVV10 single point on a slab in our DFT code, with a search for lower electronic states, 4 runs (118 to 139 atoms): 411 to 658 s each on 16 vCPUs (AMD EPYC).", "optB88-vdW single point on a slab in our DFT code, with a search for lower electronic states, 4 runs (118 to 139 atoms): 117 to 503 s each on 16 vCPUs (AMD EPYC, Intel Xeon).", "RPBE single point on a slab in our DFT code, with a search for lower electronic states, 4 runs (118 to 139 atoms): 104 to 168 s each on 16 vCPUs (AMD EPYC, Intel Xeon).", "rev-vdW-DF2 force constants of an adsorbate by finite differences in our DFT code, 4 runs (139 atoms): 1,216 to 2,852 s each on 16 vCPUs (AMD EPYC, Intel Xeon).", "rev-vdW-DF2 relaxation with a molecule's height held in our DFT code, with the learned potential PET-MAD choosing the steps, 2 runs (139 atoms): 710 to 962 s each on 16 vCPUs (AMD EPYC, Intel Xeon).", "a run of our DFT code that needed more memory (139 atoms): 1,133 s on 16 vCPUs (Intel Xeon).", "rev-vdW-DF2 single point on a slab in our DFT code, with a search for lower electronic states (139 atoms): 521 s on 32 vCPUs (AMD EPYC)."]}